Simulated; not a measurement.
{"material": "amorphous Zr₅₅Si₃₆Ta₉ oxide", "nominal_atomic_percent": {"O": 67.16, "Si": 11.82, "Ta": 2.96, "Zr": 18.06}, "how_its_cells_were_made": "The learned potential PET-MAD-S 1.6 cooled 6 melts of about 99 atoms (starting temperature 3700 to 4200 K) at 81 to 92 K/ps, with its pressure corrected to DFT's, to 45% of their starting temperature, and then to 300 K in a few ps. VASP, in r²SCAN+rVV10 without spin, then relaxed each glass's atoms and volume at 0 K. Springs kept the hot anions from pairing. So fast a quench leaves more disorder than a real glass has, and the composition may really crystallise or unmix.", "cell": "Number 4 of 6. One cell's values scatter about the glass's.", "atoms_in_the_cell": {"O": 66, "Si": 11, "Ta": 4, "Zr": 17}, "structure": {"method": "A learned potential's quench, last relaxed in r²SCAN+rVV10 by our DFT code.", "cubic_cell_side_angstrom": 10.906, "positions_angstrom": {"O": [[2.11, 0.82, 1.72], [6.4, 4.34, 6.38], [2.22, 8.3, 0.6], [7.88, 1.64, 3.75], [1.79, 7.43, 6.02], [10.84, 6.61, 7.49], [8.6, 9.39, 3.57], [0.89, 4.38, 0.94], [2.46, 1.58, 4.21], [2.86, 4.31, 3.57], [7.06, 7.31, 3.25], [8.94, 6.28, 5.53], [10.43, 10.07, 1.84], [3.42, 5.87, 0.92], [6.09, 5.16, 1.52], [2.72, 10.57, 6.84], [8.24, 5.58, 0.07], [10.53, 8.6, 10.37], [8.15, 2.48, 7.23], [6.83, 7.09, 6.83], [4.95, 2.27, 2.95], [5.11, 10.28, 3.99], [5.12, 5.14, 4.21], [9.11, 2.23, 1.31], [4.48, 8.16, 1.89], [6.69, 9.94, 2.08], [4.94, 7.53, 4.99], [6.15, 5.3, 9.2], [2.64, 9.86, 3.96], [0.13, 3.37, 8.11], [8.83, 9.35, 8.17], [5.6, 1.79, 5.65], [1.52, 4.88, 5.85], [10.86, 8.07, 3.69], [10.02, 3.31, 5.09], [0.4, 5.3, 3.52], [4.47, 7.54, 10.13], [1.25, 6.55, 9.93], [0.87, 1.3, 10.51], [0.11, 6.87, 1.35], [2.71, 2.83, 9.34], [2.76, 7.04, 3.69], [9.43, 4.86, 1.98], [2.41, 5.12, 8.53], [8.17, 7.92, 1.2], [10.47, 0.24, 6.93], [8.99, 0.36, 10.52], [4.48, 0.1, 1.01], [10.78, 10.68, 4.33], [6.71, 1.26, 0.7], [7.64, 7.5, 9.27], [7.99, 10.63, 6.05], [8.46, 5.22, 8.36], [3.37, 10.85, 9.37], [7.82, 2.8, 9.91], [9.84, 8.63, 6.1], [3.77, 3.7, 6.24], [4.77, 9.21, 7.81], [5.48, 2.78, 8.06], [3.49, 3.2, 0.78], [3.83, 6.53, 7.22], [6.63, 9.79, 10.44], [2.29, 8.58, 8.49], [0.11, 2.5, 2.88], [1.21, 2.11, 6.12], [7.7, 4.78, 3.59]], "Si": [[5.26, 3.13, 6.45], [8.15, 1.66, 0.13], [7.6, 5.92, 9.59], [7.6, 8.7, 2.51], [0.78, 7.67, 0.1], [0.08, 5.37, 1.92], [10.24, 9.52, 3.36], [3.66, 7.48, 0.62], [9.32, 10.02, 6.75], [6.05, 10.67, 0.74], [3.32, 9.84, 8.14]], "Ta": [[7.17, 3.58, 8.33], [7.71, 5.88, 1.89], [3.96, 8.46, 3.71], [1.8, 6.87, 7.9]], "Zr": [[0.08, 6.72, 5.12], [5.29, 7.38, 8.28], [9.04, 3.15, 3.32], [8.86, 7.23, 7.35], [1.28, 3.35, 4.32], [2.86, 1.28, 10.72], [1.55, 0.15, 5.36], [6.75, 6.03, 5.06], [6.72, 0.46, 4.73], [3.75, 0.68, 2.96], [8.62, 9.28, 10.22], [2.07, 3.39, 7.56], [10.1, 2.29, 6.84], [4.47, 4.09, 2.38], [0.07, 1.04, 1.34], [3.39, 5.79, 5.17], [2.39, 4.6, 10.58]]}}, "density": {"method": "The volume that VASP's r²SCAN+rVV10 gave after the learned potential's quench.", "known_error": "It was 4% from the measured density (root mean square) in 45 oxide glasses and dense films.", "g_per_cm3": 4.66}, "thermal_conductivity": {"method": "Calculated by the harmonic theory of Allen and Feldman, in r²SCAN+rVV10 without spin, by our plane-wave PAW DFT code. That relaxed the cell's atoms again at its volume, to 0.003 eV/Å, and found its force constants by perturbation theory, at 500 eV and Γ. They were interpolated to 4×4×4 wavevectors, with the long-ranged forces of the Born charges. A mode's diffusivity sums its couplings to the others by the heat flux, and we gave that sum's delta function a Gaussian's standard deviation of 1.3 meV, which is four spacings of the lower half of the modes. The modes have Bose–Einstein statistics, and the structure is frozen at every temperature. Anharmonicity, the long free paths of sound waves, any electrons' heat and a film's interfaces are left out.", "known_error": "It usually reads low, and it failed its check on films. For about 55 bulk oxide glasses at room temperature, it gave a median 0.8 of the measured value, and 0.65 to 1.1 for eight in ten. About a quarter of those were measured as diffusivities, which we multiplied by our own heat capacities. For 19 oxide and nitride films the median was 0.8 too, but that range was 0.5 to 1.6, and it predicted the changes between one laboratory's films no better than assuming none. In–Zn and In–Ga–Zn oxides read 0.45 to 0.75, and no oxide of Hf or Zr could be checked. Other temperatures are nearly unchecked, and the cold values can be much lower still, as Si₃N₄'s was at 100 K.", "at_300_k_w_per_m_k": 0.781, "along_x_y_and_z_at_300_k_w_per_m_k": [0.754, 0.74, 0.85], "by_temperature_w_per_m_k": {"100 K": 0.403, "150 K": 0.549, "200 K": 0.653, "250 K": 0.727, "300 K": 0.781, "400 K": 0.852, "500 K": 0.894, "600 K": 0.92}}, "dielectric_response": {"method": "Perturbation theory in r²SCAN+rVV10 by our DFT code, on a shifted 2×2×2 mesh, with the ions' part from the harmonic modes at Γ. One soft mode can dominate that part in a cell.", "known_error": "These weren't themselves checked against measurements. In 356 oxide cells both constants were a median 2% above those of a method in VASP, whose static constant erred by about 25% against measured oxides. That one was 1.6 to 1.8 times too high for five of nine films with much La or Zr, and only 0.4 to 0.6 of the four highest measured constants, those of Nb₂O₅, SrTa₂O₆, LaLuO₃ and a bismuth borate.", "electronic_dielectric_constant": 3.65, "static_dielectric_constant": 12.8, "mean_born_charges_e": {"O": -2.2, "Si": 3.64, "Ta": 5.4, "Zr": 4.91}}, "run_times": ["r²SCAN+rVV10 relaxation, perturbation theory with a field and Allen–Feldman sums in our DFT code (98 atoms): 497 s on 16 vCPUs (AMD EPYC)."]}